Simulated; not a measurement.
{"formula": "BaPd6Ag6", "space_group": "Immm", "property": "orbital make-up of the electronic states", "method": {"name": "r²SCAN, with Löwdin's projections of the states", "program": "our DFT code", "known_error": "In our tests on 61 crystals, our DFT code and VASP agreed within 0.05 eV on a centre and 1 point on a share nine times in ten, but another choice of orbitals often changes a share by 10 to 60% of itself, and typically moves a centre by 0.1 eV, or by 0.3 for an early metal's d and 0.7 for a metal's p."}, "notes": ["Our DFT code projects the states on free atoms' orbitals, made orthogonal by Löwdin's method, and our own script averages over energy, so counts and shares are approximate.", "A shell's centre is the mean energy of the middle 80% of its filled states, over all its element's atoms, and its marks are the means around their 10% and 90% points. Its count includes its share of the bonds, so a formally empty shell has one too.", "Energies are from the Fermi level, and states are counted down to −12 eV, or −17 for Ba 5p. A shell may have gaps between its marks, so its centre is a mean and needn't be a level. Weight in a distant band can pull a mark far out, and the centre too.", "Densities of states are of both spins, and are converged to about 5%, except beside narrow peaks and in dips. Those at the Fermi level are averaged over about 0.1 eV, so beside a steep edge they take in its tail.", "The rest of the states lies in shells that aren't named, such as most elements' outer s, or in no orbital, as between the atoms. Most metals' empty p shells aren't projected on, so their neighbours' counts and shares take in part of that weight.", "The empty d shell of Ba is projected on for the shares, and not for the counts.", "The d shell of Ba is wide enough to take in part of the neighbours' states, so its weight at the Fermi level can be too high.", "These states are calculated without spin–orbit coupling, which would split Ba 5p."], "structure": {"cell": {"a": 5.377, "b": 9.372, "c": 9.382}, "sites": [["Ba", "2a", 0, 0, 0], ["Pd", "4j", 0.5, 0, 0.2292], ["Pd", "8k", 0.25, 0.25, 0.25], ["Ag", "4g", 0, 0.3549, 0], ["Ag", "4h", 0, 0.2791, 0.5], ["Ag", "4i", 0, 0, 0.351]], "relaxed_in": "r²SCAN", "starting_structure": "a calculated one from the Alexandria database"}, "values": {"filled_shells": {"Ba 5p": {"electrons_per_atom": 6.0, "centre_eV": -13.21, "lower_mark_eV": -13.3, "upper_mark_eV": -12.4}, "Pd 4d": {"electrons_per_atom": 9.5, "centre_eV": -2.28, "lower_mark_eV": -4.5, "upper_mark_eV": -0.9}, "Ag 4d": {"electrons_per_atom": 9.9, "centre_eV": -4.45, "lower_mark_eV": -5.4, "upper_mark_eV": -2.7}}, "states_at_the_fermi_level_per_eV_per_atom": 0.35, "mean_states_per_eV_per_atom_in_ranges_from_the_fermi_level": {"−1.5 to 0 eV": 1.08, "−0.3 to 0 eV": 0.38, "0 to 0.3 eV": 0.3, "0 to 1.5 eV": 0.31}, "shares_at_the_fermi_level_percent": {"Pd 4d": 54, "Ba 5d": 5, "Ag 4d": 5, "the rest": 35}, "states_at_the_fermi_level_per_eV_per_atom_of_its_element": {"Ba 5d": 0.24, "Pd 4d": 0.41, "Ag 4d": 0.04}}, "ground_state": {"method": "r²SCAN", "program": "our DFT code", "energy_above_hull_meV_per_atom": 18, "magnetic_order": "none"}, "notes_on_the_results": {"notes": ["Within 1.5 eV of the Fermi level the density of states, per eV and atom and averaged over about 0.1 eV, is highest (1.86) at −1.40 eV. Within 1.5 eV of the Fermi level it is lowest (0.29) at +1.40 eV."]}, "run_times": {"this_property": ["Our DFT code, r²SCAN single point with density of states, 2 runs (13 atoms, 8×8×8 k-mesh, 14×14×14 k-mesh for the density of states): 2.4 min each on 16 vCPUs (Intel Xeon).", "Of these, the runs added for the analysis of the shells (methods run: r²SCAN) used 38 vCPU-minutes.", "Of these, the runs added for the analysis of the Fermi level (methods run: r²SCAN) used 38 vCPU-minutes.", "A calculation may also rest on runs that weren't added for it."]}}